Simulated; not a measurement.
{"formula": "ZnRh5S8", "space_group": "F-43m", "property": "relaxed structure and formation energy", "method": {"name": "r²SCAN", "program": "dft", "known_error": "On compounds other than oxides and halides in our tests, it missed measured formation enthalpies by 0.06 eV per atom and volumes by 1.6% on average. Its competing phases and elements may have used any of our builds. Put on one zero, their energies agreed within 0.13 meV per atom in nine of ten, but about one magnetic run in fifty ended in another state."}, "notes": ["A learned potential took the relaxation's first steps, and DFT finished it. No distortion of lower symmetry was looked for, except any that an order of spins or orbitals brings, so the crystal may be unstable against one.", "The hull is built from a list of measured and predicted phases of these elements, in the same method. Most of those were relaxed by a learned potential and then loosely by DFT, which in a few left the potential's cell as it was.", "In our tests the cohesive energies of 22 transition metals missed by 0.4 eV per atom on average, and a compound carries its elements' errors in proportion.", "A label such as Rh1 counts that element's sites, in the structure's order.", "The formation energy is relative to hcp Zn, fcc Rh and orthorhombic S₈.", "Our list of phases has no other structure of this formula, so none was compared.", "The calculation leaves out spin–orbit coupling, which is strong on Rh, and can change or remove the moments, and with them the order and any gap.", "r²SCAN can choose the wrong magnetic order, or give one to a crystal that really has none."], "caution": "Some of these results are doubtful; see the notes after them.", "values": {"formation_energy_eV_per_atom": -0.611, "energy_above_hull_meV_per_atom": 62, "cohesive_energy_eV_per_atom": 4.35, "band_gap_eV": 0.17, "gap_is_direct": false, "least_direct_gap_eV": 0.46, "density_g_per_cm3": 5.69, "volume_Å3_per_atom": 17.44, "magnetic_order": "ferromagnetic", "kind_of_order_is_decided_in_this_method": true, "net_moment_μB_per_formula_unit": 3.0, "dimensions_of_bonding": 3, "is_polar": false, "nearest_neighbours_Å": {"Rh–S": 2.34, "Zn–S": 2.35}, "neighbours": {"Zn": "4 S at 2.35 Å [ZnS₄ tetrahedron]", "Rh1": "4 S at 2.34 Å [RhS₄ tetrahedron]", "Rh2": "6 S (3 at 2.37 and 3 at 2.38 Å) [RhS₆ octahedron, angles 84 to 96°]", "S1": "4 Rh (1 at 2.34 and 3 at 2.37 Å)", "S2": "1 Zn at 2.35 Å and 3 Rh at 2.38 Å"}, "shortest_distances_of_other_pairs_Å": {"Rh–Rh": 3.49}, "lowest_mixture_of_other_formulas": [{"formula": "Rh3S4", "space_group": "C2/m", "share_of_atoms": 0.5, "formation_energy_eV_per_atom": -0.619, "structure_is_from": "the Materials Project"}, {"formula": "Rh2S3", "space_group": "Pbcn", "share_of_atoms": 0.357, "formation_energy_eV_per_atom": -0.626, "structure_is_from": "the Materials Project"}, {"formula": "ZnS", "space_group": "F-43m", "share_of_atoms": 0.143, "formation_energy_eV_per_atom": -0.982, "structure_is_from": "the Materials Project"}], "energy_above_that_mixture_meV_per_atom": 62}, "structure": {"cell": {"a": 9.922}, "sites": [["Zn", "4a", 0, 0, 0], ["Rh", "4c", 0.25, 0.25, 0.25], ["Rh", "16e", 0.6245, 0.6245, 0.6245], ["S", "16e", 0.3863, 0.3863, 0.3863], ["S", "16e", 0.8634, 0.8634, 0.8634]], "relaxed_in": "r²SCAN", "before_relaxation": {"source": "a calculated one from the Alexandria database", "space_group": "F-43m", "cell": {"a": 9.945}, "sites": [["Zn", "4a", 0, 0, 0], ["Rh", "4c", 0.25, 0.25, 0.25], ["Rh", "16e", 0.6244, 0.6244, 0.6244], ["S", "16e", 0.3842, 0.3842, 0.3842], ["S", "16e", 0.8633, 0.8633, 0.8633]]}}, "notes_on_the_results": {"notes": ["Through its 4 S, Zn shares corners with 12 Rh. Through its 4 S, Rh1 shares corners with 12 Rh (Rh–S–Rh 122°). Through its 6 S, Rh2 shares edges with 6 Rh, and corners with 3 Zn and 3 Rh (Rh–S–Rh 122°).", "The band gap runs from the top of the valence bands at a point near k = (0.6, 0.6, 0) in the majority spin to the bottom of the conduction bands at X in the other. The least direct gap within one spin lies at X. Here k is in the reciprocal axes of the conventional cell.", "Calculated moments can open a gap as narrow as this crystal's in one that is really a metal, as r²SCAN's do in TaSe₂, though a real gap may also be wider."]}, "run_times": {"relaxation_and_ground_state": ["The learned potential PET-MAD, first guess at the structure, which DFT may not use (14 atoms): 11 s on 4 vCPUs (AMD EPYC).", "r²SCAN single point, 7 runs: from 7 s (14 atoms, 4×4×4 k-mesh, light settings) to 32 s (14 atoms, 256 k-points, spin-polarised) on 4 vCPUs (Intel Xeon), summing to 2.4 min.", "r²SCAN single point, 3 runs (spin-polarised): from 21 s (28 atoms, 128 k-points) to 34 s (56 atoms, 16 k-points, light settings) on 16 vCPUs, summing to 85 s.", "r²SCAN relaxation, 2 runs (spin-polarised): 14 s (14 atoms, 6×6×6 k-mesh, 5 steps) and 24 s (56 atoms, 16 k-points, 4 steps) on 16 vCPUs (AMD EPYC).", "r²SCAN relaxation (56 atoms, 16 k-points, spin-polarised, 4 steps): 6.5 min on 16 vCPUs (AMD EPYC).", "r²SCAN single point, 2 runs (56 atoms, 49 k-points, spin-polarised): 4.1 to 4.5 min each on 16 vCPUs (AMD EPYC).", "r²SCAN single point with band energies, 2 runs (14 atoms, 256 k-points, spin-polarised): 11 s (bands at 29 k-points) and 14 s (bands at 14 k-points) on 16 vCPUs (AMD EPYC).", "r²SCAN single point with band energies (14 atoms, 256 k-points, bands at 11 k-points, spin-polarised): 49 s on 4 vCPUs (Intel Xeon).", "Together these used 4.9 vCPU-hours."]}}